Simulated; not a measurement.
{"formula": "Sr8N4S", "space_group": "F-43m", "property": "refractive index and optical absorption", "method": {"name": "r²SCAN+rVV10 by independent particles, moved to HSE06's gap, without excitons, local fields, phonons or spin–orbit coupling", "program": "dft", "known_error": "In our tests on 54 crystals with direct gaps over 1.2 eV, it missed the refractive index measured below the gap by 3% on average, while Abbe numbers were about a quarter too high, and absorption near the edge was often only half the measured."}, "notes": ["The onsets share the error of HSE06's gap. In our tests on 150 semiconductors to which it gave 1 to 4 eV, HSE06 missed the measured gap by 0.3 eV on average, and was up to about 1 eV too narrow in ionic ones."], "caution": "Some of these results are doubtful; see the notes after them.", "values": {"refractive_index_at_long_wavelengths": 2.87, "electronic_permittivity": 8.22, "refractive_index_at_589_nm": 1.91, "abbe_number": null, "onset_of_direct_absorption_at_1_per_μm_eV": 1.06, "onset_above_band_gap_eV": 0.0, "onset_of_direct_absorption_at_10_per_μm_eV": 1.12, "direct_absorption_at_589_nm_per_μm": 1.0, "efficiency_of_an_ideal_solar_cell_0.5_μm_thick_by_direct_absorption_percent": 30.7}, "structure": {"cell": {"a": 11.255}, "sites": [["Sr", "16e", 0.1434, 0.1434, 0.1434], ["Sr", "16e", 0.6088, 0.6088, 0.6088], ["N", "16e", 0.3766, 0.3766, 0.3766], ["S", "4a", 0, 0, 0]], "relaxed_in": "r²SCAN+rVV10", "starting_structure": "a calculated one from the Alexandria database"}, "ground_state": {"method": "r²SCAN+rVV10", "program": "dft", "energy_above_hull_meV_per_atom": 70, "magnetic_order": "none"}, "notes_on_the_results": {"notes": ["Every transition is moved up by 0.26 eV, which makes the least direct gap 1.06 eV, as in HSE06. That is also its band gap.", "The transition across r²SCAN+rVV10's least direct gap, at L, is weak: its Kane energy 2|p|²/m is 0.77 eV, as a mean over polarisations. No transition at that point up to 3.0 eV higher has a mean Kane energy of 1 eV. But absorption is strong just above that gap, so the transition across the least direct gap doesn't describe the edge.", "Up to 8 eV, the mean ε₂, smoothed by 0.1 eV, has 6 peaks, of which the lowest in energy and the most prominent are 15 at 1.3 eV, 6.2 at 3.2 eV, 5.7 at 3.6 eV and 4.3 at 6.2 eV.", "Light of 589 nm lies above the direct gap, so the index there is the real part of a complex one, which we haven't tested and which can change fast with the wavelength. The index rises by 1.6026 from 656 to 486 nm, for an Abbe number of 0.6, which doesn't count, since the crystal absorbs at or near those wavelengths.", "Sunlight (AM1.5G) offers 45.0 mA/cm² above the band gap of 1.06 eV, of which a film 500 nm thick on a mirror, with no reflection at its front, absorbs 43.2. With only the radiative loss of a perfect absorber with that gap, a film's efficiency would be 30.7%.", "The remaining notes are on the crystal's structure and ground state.", "At its size, the gap in r²SCAN+rVV10 is typically 20 to 40% too narrow, by our tests, and can be under half the real one."]}, "run_times": {"this_property": ["HSE06 single point with band energies (13 atoms, 4×4×4 k-mesh, bands at 2 k-points): 38 s on 16 vCPUs (AMD EPYC).", "r²SCAN+rVV10 single point with independent-particle optics (13 atoms, 5×5×5 k-mesh, 157 bands, k·p interpolation between the k-points): 50 s on 4 vCPUs (AMD EPYC).", "r²SCAN+rVV10 single point with independent-particle optics (13 atoms, 5×5×5 k-mesh, 1 k-point for the optics, 61 empty bands): 35 s on 4 vCPUs (AMD EPYC).", "Together these used 16 vCPU-minutes."]}}